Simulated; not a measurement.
{"formula": "LiY4S5", "space_group": "I4/m", "property": "Bader charges", "method": {"name": "r²SCAN, with Bader's analysis of the density", "program": "our DFT code", "known_error": "In our tests on over 100 crystals, our DFT code's and VASP's mean charges of an element differed by 0.01 e in the median, and by about 0.3 e at most, in perchlorates, where our DFT code's match a calculation with all the electrons."}, "notes": ["Sites are numbered by element in the order of the structure's list, and are given only where an element's atoms differ by 0.05 e or more.", "A Bader charge is not an oxidation state: in a salt it's usually smaller, and in an alloy it also counts how the atoms share the space.", "Our own script averages the atoms' charges, and gives any maximum of the density on a bond between two like atoms of a non-metal or metalloid to those atoms.", "Electrons between the atoms, as in an electride, count as an atom's unless the density has a maximum there."], "structure": {"cell": {"a": 8.683, "c": 5.491}, "sites": [["Li", "2a", 0, 0, 0], ["Y", "8h", 0.2007, 0.3983, 0], ["S", "2b", 0, 0, 0.5], ["S", "8h", 0.0962, 0.7056, 0]], "relaxed_in": "r²SCAN", "starting_structure": "a calculated one from the Alexandria database"}, "values": {"mean_charges_e": {"Li": 0.91, "Y": 1.8, "S": -1.62}, "charges_of_unlike_sites_e": {"S1": -1.57, "S2": -1.63}, "mean_basin_volumes_Å3": {"Li": 3.8, "Y": 15.1, "S": 28.6}}, "ground_state": {"method": "r²SCAN", "program": "our DFT code", "energy_above_hull_meV_per_atom": 4, "magnetic_order": "none"}, "run_times": {"this_property": ["Our DFT code, r²SCAN single point with Bader charges (10 atoms, 500 k-points): 35 s on 4 vCPUs (Intel Xeon)."]}}